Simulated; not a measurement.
{"formula": "TlCoSbCl6", "space_group": "P312", "property": "band gap", "method": {"name": "HSE06, without phonons or spin–orbit coupling, but for the values that name the coupling", "program": "dft", "known_error": "In our tests on 44 magnetic insulators of 3d metals, HSE06 missed the measured gap, mostly an edge of absorption, by 0.7 eV on average, and was usually too wide."}, "notes": ["The least direct gap is taken within one spin.", "HSE06's band edges were sought on its k-mesh, at points where the ground state's bands lie at or near their edges, and where its own levels pointed to a narrower gap. So a place that symmetry doesn't fix is usually taken from those bands, and is only rough.", "Excitations within a partly filled d shell can absorb light far below this gap.", "That is with the moments along c, and is only an estimate, since a magnet's band edges may be other states in the two methods.", "Coordinates of k are in the reciprocal axes of the conventional cell.", "The remaining notes are on the crystal's structure and ground state.", "r²SCAN+U+rVV10 can choose the wrong magnetic order, or give one to a crystal that really has none."], "caution": "The crystal's structure or ground state is in some doubt; see the notes after the results.", "values": {"band_gap_eV": 3.21, "gap_type": "between opposite spins", "valence_top_at": "Γ", "conduction_bottom_at": "near k = (0.65, −0.32, 0.1)", "least_direct_gap_eV": 3.42, "least_direct_gap_at": "near k = (0.32, 0.32, 0.17)", "band_gap_with_spin_orbit_eV": 3.19, "sizes_of_the_largest_moments_within_atomic_spheres_μB": {"Co": 2.69}}, "structure": {"cell": {"a": 6.645, "c": 6.861}, "sites": [["Tl", "1a", 0, 0, 0], ["Co", "1d", "1/3", "2/3", 0.5], ["Sb", "1f", "2/3", "1/3", 0.5], ["Cl", "6l", 0.0227, 0.3772, 0.7099]], "relaxed_in": "r²SCAN+U+rVV10 (U = 2.3 eV on Co)", "starting_structure": "a calculated one from the Alexandria database"}, "ground_state": {"method": "r²SCAN+U+rVV10", "program": "dft", "energy_above_hull_meV_per_atom": 60, "band_gap_eV": 2.35, "band_gap_with_spin_orbit_eV": 2.33, "magnetic_order": "ferromagnetic", "kind_of_order_is_decided_in_this_method": false}, "notes_on_the_results": {"notes": ["The valence top is in the majority spin, and the conduction bottom in the other.", "The gap with spin–orbit coupling is HSE06's, less the 0.02 eV that the coupling takes from the gap in r²SCAN+U+rVV10 on this structure.", "The remaining notes are on the crystal's structure and ground state.", "The magnetic order is undecided, since the lowest states are too close to rank with confidence.", "The gap depends on the order: in r²SCAN+U+rVV10 and on the same k-points, another state, with opposed spins and no net moment, has a gap that is 0.06 eV wider."]}, "run_times": {"this_property": ["HSE06 single point with band energies (9 atoms, 48 k-points, bands at 5 k-points, spin-polarised): 58 s on 16 vCPUs (Intel Xeon)."]}}